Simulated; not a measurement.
{"formula": "CaSb2O6", "space_group": "P-31m", "property": "point defect", "of": {"defect": "Sb vacancy"}, "method": {"name": "r²SCAN supercell at one k-point, searched from several starting structures in PBEsol, corrected for its size, and set against HSE06's band edges", "program": "VASP 6.6.1, with our DFT code for the band edges and the permittivity, and pydefect 0.10.1 for the correction", "known_error": "This sort of defect wasn't checked systematically, but donors' levels deeper than 0.1 eV were 0.4 eV from measured ones on average, and anion vacancies' 0.6 eV, and localised holes were up to 0.8 eV too deep; formation energies were 0.5 eV off for Schottky and Frenkel pairs, nearly all in halides, and a like calculation of neutral oxygen vacancies was 0.8 eV off."}, "notes": ["Charges from +3 to −5 were calculated, in a supercell of 72 atoms whose images lie 10.1 Å apart. There, at one mean-value k-point, away from Γ, VASP relaxed 73 defect structures with PBEsol, and then, with r²SCAN, the best at each charge that the defect held. A relaxation stops, often at its first step in the second functional, once it is predicted to gain under 4 meV more in the first or 8 meV in the second, and that gain is counted. One that runs out of steps may have up to 50 meV left. The size correction (after Kumagai and Oba) uses a static permittivity of 7.1 to 9.8 by axis.", "At a charge of −3 or above, the vacancy's holes can bond the anions around it in many ways. So further starting structures brought those anions together, or moved one towards the empty site. The most promising new structures, if any, were also relaxed in r²SCAN, and count where it finds them clearly lower. A still lower one isn't ruled out.", "O₂ is taken as no richer than at 1000 K and 1 bar, and all else is at 0 K.", "The remaining notes are on the crystal's structure and ground state.", "The gap in r²SCAN is typically 20 to 30% too narrow, by our tests."], "caution": "Some of these results are doubtful; see the notes after them.", "values": {"host_band_gap_eV": 4.78, "stable_charges": null, "transition_levels": [{"charges": "+1/0", "above_valence_band_eV": null, "below_conduction_band_eV": null}, {"charges": "0/-1", "above_valence_band_eV": 2.63, "below_conduction_band_eV": 2.15}, {"charges": "-1/-2", "above_valence_band_eV": 3.31, "below_conduction_band_eV": 1.47}, {"charges": "-2/-3", "above_valence_band_eV": 3.68, "below_conduction_band_eV": 1.1}, {"charges": "-3/-4", "above_valence_band_eV": null, "below_conduction_band_eV": null}], "formation_energy_with_fermi_level_at_valence_band_top_eV": {"+1": null, "0": 9.16, "-1": 11.79, "-2": 15.1, "-3": 18.79, "-4": 23.1, "-5": 28.1}, "formation_energy_with_fermi_level_in_mid_gap_eV": 9.16, "growth_for_these_energies": {"favours_the_defect": "most", "chemical_potentials_from_elements_at_0_K_eV": {"Sb": -2.9}, "in_equilibrium_with": ["O₂ gas at 1000 K and 1 bar", "solid Ca₂Sb₂O₇ from the Materials Project"]}, "opposite_growth": {"chemical_potentials_from_elements_at_0_K_eV": {"Sb": -0.31}, "in_equilibrium_with": ["solid Ca₂Sb₂O₇ from the Materials Project", "solid Sb₂O₃ from the Materials Project"], "adds_to_formation_energy_eV": 2.6}, "unpaired_electrons": {"+1": 0, "0": 1, "-1": 0, "-2": 1, "-3": 0, "-4": 1}, "capture_of_a_carrier": {"charge_before": -1, "captures": "hole", "zero_phonon_line_eV": 2.63, "relaxation_energy_eV": 0.94, "mean_phonon_energy_meV": 49, "huang_rhys_factor": null, "classical_barrier_to_nonradiative_capture_eV": 0.76, "emission_peak_if_radiative_eV": 1.69, "emission_width_at_300_K_eV": 0.59}}, "structure": {"cell": {"a": 5.257, "c": 5.032}, "sites": [["Ca", "1a", 0, 0, 0], ["Sb", "2d", "1/3", "2/3", 0.5], ["O", "6k", 0.3682, 0, 0.2832]], "relaxed_in": "r²SCAN", "starting_structure": "a measured one from the Crystallography Open Database"}, "ground_state": {"method": "r²SCAN", "program": "our DFT code", "energy_above_hull_meV_per_atom": 0, "magnetic_order": "none"}, "notes_on_the_results": {"notes": ["Aligned by the mean electrostatic potential, HSE06's valence-band top lies 0.86 eV below r²SCAN's, and its conduction-band bottom 0.32 eV above r²SCAN's, whose gap is 3.59 eV with the supercell's settings. These values leave out spin–orbit coupling, which hardly changes the ground state's gap. Unless it is said below, a deep level stays put while those edges move, so its depth changes by that edge's shift.", "The level (−3/−4) isn't settled, since if the localised hole comes out too deep, it comes out too near the valence band. The crossing (−3/−5) doesn't depend on that, and lies 4.66 eV above the valence-band top.", "At a charge of −5, its 6 nearest O (at first 1.99 Å away) move about 0.25 Å outwards. At a charge of −3, its 6 nearest O (at first 1.99 Å away) move by up to 0.4 Å outwards and 0.2 Å inwards, and two O have formed a bond of 1.47 Å. At a charge of −2, with one unpaired electron and 90% of the atoms' spin on four O, its 6 nearest O (at first 1.99 Å away) move by up to 0.3 Å outwards and 0.2 Å inwards, and two O have formed a bond of 1.44 Å. At a charge of −1, one O atom nearby moves 1.8 Å, into the empty site, and then has 2 O at 1.44 to 1.52 Å. At a charge of 0, with one unpaired electron and 92% of the atoms' spin on three O, one O atom nearby moves 2.5 Å, into the empty site, and then has 2 O at 1.43 to 1.46 Å. At a charge of −4 the defect has the localised hole. 80% of its orbital is on one O, with 9% on another O nearby. The first O's bond to Sb, of 1.87 Å, lengthens by 0.09 Å, and its bond to Ca, of 2.12 Å, lengthens by 0.16 Å.", "At a charge of −1 the defect can capture a hole from the valence-band top, which frees 2.63 eV. The atoms then move, by 7.9 amu^½ Å in mass-weighted distance, and give 0.94 eV to phonons, so the emission peaks at 1.69 eV. Of that relaxation, 0.38 eV is the correction for the cell's size, mostly for the ions' polarisation beyond it. The motion and its forces are only those within the cell. By the forces that set off that motion, the phonons' mean energy is 49 meV, and so the Huang–Rhys factor is 19. That makes the band 0.51 eV wide at half its height in the cold, and 0.59 eV at 300 K. The two states' parabolas cross 0.76 eV up, which is the classical barrier to capture without light. Any error in HSE06's gap passes into these energies. Stiff modes rule the phonons' mean energy, and far softer ones the atoms' motion, so that Huang–Rhys factor can't be trusted. The hole is taken from its band's edge, though by this method it first traps itself in this crystal, by 0.76 eV, which would lower the zero-phonon line by as much. In our tests in GaN, this method's emission peaks were 0.15 to 0.9 eV too low.", "At a charge of +2, but for the move of the valence-band top to HSE06's, holes are bound hardly more deeply than in the perfect crystal, if at all, and may lie on the host. So that charge isn't counted. The closed shell at a charge of +1 came out unstable beside a stable open one, from whose structure it wasn't started. So a lower form or spin of it may have been missed, and its energy and levels aren't settled. By this method a hole also traps itself in the perfect crystal, by 0.76 eV, so no more than the rest of its depth binds it to the defect. Whether a charge more positive than +1 is stable isn't known, since that turns on an energy that this method can't give.", "These numbers aren't settled, and are only for information. The charges that came out stable are +3, +2, 0, −1, −2, −3 and −4. With the Fermi level at the valence-band top, the formation energy came out at 5.33 eV at a charge of +3, 5.96 eV at +2 and 7.80 eV at +1. Counted from the valence-band top, the runs put the level (+3/+2) at 0.63 eV, the level (+2/0) at 1.60 eV and the level (−3/−4) at 4.31 eV.", "The size correction reaches 8.0 eV, so the energy at a charge of −2, −3 and −5 is less sure. Its structure at a charge of +1 isn't described here, and may differ by bonds that are broken or made. Only the nearest neighbours are listed, so longer bonds may be left out. HSE06 often makes so wide a gap too narrow, by a few tenths of an eV or, in the widest, by over 2 eV, so levels may lie further from one edge or both than is given, and one just inside the true gap may be missed. The edges' error also passes into the formation energies of charged states, and of those with a shallow or localised carrier."]}, "run_times": {"this_property": ["Our DFT code, r²SCAN single point (9 atoms, 96 k-points): 4 s on 4 vCPUs (AMD EPYC).", "Our DFT code, HSE06 single point with band energies (9 atoms, 4×4×4 k-mesh, bands at 2 k-points): 21 s on 16 vCPUs (AMD EPYC).", "Our DFT code, r²SCAN single point with band energies (9 atoms, 150 k-points, bands at 4 k-points): 7 s on 4 vCPUs (AMD EPYC).", "Our DFT code, r²SCAN DFPT Γ-point phonons, permittivity and Born charges with their ground state (9 atoms, 96 k-points, further k-points of its own for the field's response): 13 s on 16 vCPUs (AMD EPYC).", "pydefect, finite-size charge corrections, 93 runs: 2 to 4 s each on 4 vCPUs, summing to 3.6 min.", "Its runs, timed or not, include those on the perfect crystal, and any on an element, but not those behind its hull of competing phases."]}}